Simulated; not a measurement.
{"formula": "Na2S4O6·2H2O", "space_group": "C2", "property": "lattice thermal conductivity", "of": {"temperature_K": 600}, "method": {"name": "the phonons' Boltzmann equation with three-phonon, four-phonon and isotope scattering, and wave-like tunnelling between branches, on forces from r²SCAN", "program": "The DFT code, phono3py 4.13 and FourPhonon 1.3, with our own scripts for the force constants", "known_error": "In our tests near 300 K, some in PBEsol, crystals that were too anharmonic for this method or had imaginary modes came out at 0.3 to 4 times the measured value."}, "notes": ["The crystal is taken as perfectly ordered, and any mixing of its elements on one kind of site, as in a solid solution, would usually lower the conductivity, and greatly if their masses differ widely.", "An element's sites are numbered in the order in which the structure lists them.", "Wavevectors q are in the reciprocal axes of the conventional cell.", "The remaining notes are on the crystal's structure and ground state.", "The gap in r²SCAN is typically 20 to 30% too narrow, by our tests."], "caution": "Some of these results are doubtful; see the notes after them.", "structure": {"cell": {"a": 14.514, "b": 6.331, "c": 5.42, "beta": 105.7}, "sites": [["Na", "4c", 0.2278, 0, 0.4784], ["H", "4c", 0.086, 0.6464, 0.258], ["H", "4c", 0.0975, 0.6559, 0.5519], ["S", "4c", 0.0234, 0.085, 0.8414], ["S", "4c", 0.1343, 0.3193, 0.9168], ["O", "4c", 0.0892, 0.5271, 0.8836], ["O", "4c", 0.1245, 0.7058, 0.4171], ["O", "4c", 0.1813, 0.2672, 0.7183], ["O", "4c", 0.193, 0.2801, 0.1767]], "relaxed_in": "r²SCAN", "starting_structure": "a calculated one from the Materials Project"}, "values": {"conductivity_W_per_m_K": null}, "ground_state": {"method": "r²SCAN", "program": "dft", "energy_above_hull_meV_per_atom": 40, "magnetic_order": "none"}, "notes_on_the_results": {"notes": ["The conductivity isn't settled, since at 600 K the calculated widths of its phonons are on average 79.0% of their frequencies, counting none as over 100%, and we trust this perturbation theory only up to 8%. Without four-phonon scattering, whose calculated rates are unsure once they are so high, the mean width would be 13.5%. The fitted force constants give no imaginary phonon.", "The solution itself came to 2.59 W/(m K), as a mean over directions. That and the figures below may be far off, and count as no values. In our tests, crystals that were too anharmonic mostly came out at 0.4 to 0.9 times their measured conductivities, but CuI at 4 times. The force constants were fitted to the forces in 142 randomly displaced supercells, with Born charges found by perturbation theory with r²SCAN.", "By direction, the solution came to 1.90 W/(m K) along a, 1.41 along b and 4.66 along c, and its principal values are 1.41, 1.71 and 4.66. The lowest lies along b.", "The heat capacity is 2.51 MJ/(m³ K). In displacements as large as classical thermal motion's, the cubic forces are 23% of the harmonic ones. The strongest bonds set that figure, which says little of a loosely held atom. Over all the modes, most of which carry little heat, the phonons' widths are on average 79.0% of their frequencies, and would be 13.5% without four-phonon scattering. Four-phonon collisions make 79% of the scattering of those that carry the heat.", "Half of the heat is carried by phonons below 31 cm⁻¹, and nine tenths below 228, in a spectrum that reaches 3744 and whose widest gap runs from 1620 to 3632. Half is carried by free paths of over 0.63 nm, in modes that hold 0.24% of the heat capacity. Half is carried by phonons that are faster than 2.3 km/s, and half by those that live longer than 0.23 ps. These medians follow whichever modes still carry the heat, so more scattering can raise them. Those figures are of the mean over directions. In the worst one, half of the heat is carried by modes that hold 0.16% of the heat capacity, and the carriers' velocities have a median component that way of 1.6 km/s, and their lifetimes a median of 0.24 ps. In the best, those are 0.18%, 1.8 km/s and 0.18 ps.", "By frequency, in steps of 50 cm⁻¹ from zero, the shares of the heat are 71, 9, 3, 4, 5, 3 and 0%, with 5% above 350. By branch, counted from the lowest at each wavevector, the first 6 carry 15, 43, 18, 1, 1 and 1%, and the other 48 together 20%.", "These are the 8 modes with the largest shares of the heat on this mesh of 378 wavevectors, each with its number of equivalent wavevectors, its frequency, speed and lifetime, and their joint share: branch 3 at q = (0, 1/7, 0), ×2, 31 cm⁻¹, 4.0 km/s, 0.57 ps, 6.2%; branch 2 at q = (1/3, 0, 0), ×2, 19 cm⁻¹, 2.4 km/s, 1.5 ps, 6.1%; branch 2 at q = (1/3, 0, −1/9), ×2, 20 cm⁻¹, 2.4 km/s, 1.5 ps, 5.8%; branch 2 at q = (0, 0, 1/9), ×2, 19 cm⁻¹, 2.4 km/s, 1.5 ps, 5.2%; branch 2 at q = (1/3, 1/7, 0), ×4, 27 cm⁻¹, 2.6 km/s, 0.64 ps, 5.0%; branch 2 at q = (1/3, 1/7, −1/9), ×4, 32 cm⁻¹, 2.7 km/s, 0.44 ps, 3.7%; branch 1 at q = (1/3, 0, 0), ×2, 15 cm⁻¹, 2.1 km/s, 0.88 ps, 2.8%; branch 2 at q = (0, 1/7, 0), ×2, 19 cm⁻¹, 2.1 km/s, 0.83 ps, 2.5%. The modes nearest Γ also stand for the longer waves that the mesh misses, so their shares, and those of the lowest frequencies, depend on the mesh. The four-phonon rates are sampled at random, so the lifetime and share of a mode that is scattered mostly that way can be far off.", "It would be 9% higher without four-phonon scattering, the same with one isotope of each element, and the same by relaxation times. Tunnelling between modes gives 99% of it, or 2.6 W/(m K), which is left out of the shares of the heat above. In grains of 100 nm, whose walls scatter every phonon, it is 2.59 W/(m K), or 100% as much. That includes 2.6 W/(m K) of tunnelling, which was calculated again with the walls' scattering added to the modes' widths. Of the heat in those grains, tunnelling aside, half is carried below 32 cm⁻¹ and nine tenths below 229, and the lowest three branches carry 76%. With tunnelling, the conductivity within such a grain is 1.90 W/(m K) along a, 1.40 along b and 4.66 along c. Tunnelling isn't calculated again for the mean values without four-phonon scattering and with one isotope of each element, but is held at 2.6 W/(m K).", "By the fitted force constants, the lowest optical mode at Γ is 66 cm⁻¹, with 65% of its kinetic energy on S (61% on S1) and 32% on O (12% on O4 and 11% on O3); and the lowest mode of the waves that double the cell, at the zone-boundary point q = (1, 0, 0), is 39 cm⁻¹, moving the atoms mostly along b, with 48% of its kinetic energy on O (19% on O3 and 15% on O4), 31% on S (20% on S2 and 10% on S1) and 21% on Na. Under 40 cm⁻¹ the fit can be off by tens of cm⁻¹, and can hide a weak instability. A mode can be low because its atoms are heavy, so these shares needn't show which atom is held most loosely.", "At 600 K its phonons are strongly damped. Heat then also shifts their frequencies, which is left out, and can change the value by a third or more. The widths and the four-phonon share may be too high, and the conductivity too low, since the crystal has stiff bonds, with phonons up to 3744 cm⁻¹, and where such bonds swing, as in a molecular ion, this method can overstate four-phonon scattering. Hydrogen's zero-point motion is large, and its effect on the force constants is left out. In our test, r²SCAN gave LiH 1.5 times its measured conductivity, and NaH 3 times a pressed pellet's.", "A separate calculation of its harmonic spectrum, by frozen waves, found no imaginary mode at its own wavevectors."]}, "run_times": {"this_property": ["Drawing of randomly displaced supercells: 3 s on 4 vCPUs (AMD EPYC).", "r²SCAN single point, 58 runs: from 10 s (72 atoms, 2 k-points) to 23 s (54 atoms, 6 k-points) on 4 vCPUs, summing to 15 min.", "r²SCAN single point, 88 runs: from 5 s to 16 s (both of those: 72 atoms, 4 k-points) on 16 vCPUs, summing to 11 min.", "r²SCAN DFPT permittivity and Born charges with their ground state (18 atoms, 48 k-points, further k-points of its own for the field's response): 22 s on 16 vCPUs (AMD EPYC).", "phono3py and FourPhonon, phonon Boltzmann transport with three-phonon scattering and randomly sampled four-phonon processes, after a fit of force constants to given forces (18 atoms, 378 three-phonon q-points): 11 min on 16 vCPUs (AMD EPYC).", "Together these used 7.0 vCPU-hours."]}}